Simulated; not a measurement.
{"material": "amorphous Ti₆₁Nb₃₉ oxide", "nominal_atomic_percent": {"Nb": 12.21, "O": 68.7, "Ti": 19.09}, "how_its_cells_were_made": "The learned potential PET-MAD-S 1.6 cooled 6 melts of about 99 atoms (starting temperature 3100 to 3700 K) at 68 to 82 K/ps, with its pressure corrected to DFT's, to 45% of their starting temperature, and then to 300 K in a few ps. VASP, in r²SCAN+rVV10 without spin, then relaxed each glass's atoms and volume at 0 K. Springs kept the hot anions from pairing. So fast a quench leaves more disorder than a real glass has, and the composition may really crystallise or unmix.", "cell": "Number 2 of 6. One cell's values scatter about the glass's.", "atoms_in_the_cell": {"Nb": 12, "O": 68, "Ti": 19}, "structure": {"method": "A learned potential's quench, last relaxed in r²SCAN+rVV10 by our DFT code.", "cubic_cell_side_angstrom": 10.644, "positions_angstrom": {"Nb": [[8.79, 9.81, 8.69], [8.6, 4.81, 8.37], [7.44, 5.51, 3.36], [4.65, 0.79, 8.46], [0.66, 8.03, 10.37], [2.49, 3.62, 1.25], [3.39, 9.9, 0.54], [1.66, 5.1, 8.5], [0.22, 10.35, 5.7], [7.51, 1.99, 10.02], [1.0, 7.39, 5.61], [6.11, 8.91, 3.82]], "O": [[5.93, 6.55, 8.86], [0.31, 6.33, 0.86], [0.81, 6.04, 4.17], [1.3, 3.42, 7.77], [3.99, 8.68, 9.89], [7.36, 3.45, 8.71], [2.84, 4.21, 5.59], [7.22, 1.24, 1.57], [1.42, 0.36, 4.34], [8.82, 5.51, 2.17], [2.32, 2.83, 3.14], [1.85, 9.14, 6.19], [3.89, 2.44, 7.99], [0.82, 6.2, 7.03], [4.67, 1.52, 2.77], [0.31, 3.75, 1.43], [8.48, 10.63, 10.41], [9.76, 8.25, 9.39], [7.01, 8.26, 0.06], [3.54, 1.7, 5.33], [5.93, 0.73, 7.09], [10.32, 5.01, 9.34], [2.34, 5.34, 2.39], [6.05, 2.87, 0.07], [9.52, 1.21, 5.95], [7.35, 2.72, 5.81], [2.43, 10.44, 2.19], [3.11, 7.2, 5.51], [8.08, 5.52, 10.26], [3.39, 5.53, 7.88], [1.29, 1.21, 6.76], [8.33, 1.13, 8.15], [5.82, 8.56, 5.69], [1.97, 7.04, 9.37], [3.61, 10.26, 7.52], [7.53, 8.94, 7.73], [10.63, 1.67, 9.46], [4.53, 5.52, 3.85], [10.18, 0.65, 1.81], [6.62, 3.78, 3.08], [10.15, 8.47, 5.84], [8.09, 6.25, 7.41], [4.31, 3.91, 1.53], [1.55, 9.61, 10.33], [8.53, 4.91, 4.8], [7.21, 0.16, 4.54], [9.79, 10.17, 3.99], [8.94, 2.98, 0.25], [6.18, 0.44, 9.72], [5.11, 9.92, 1.39], [7.49, 9.49, 2.45], [0.2, 8.56, 1.61], [2.25, 4.51, 10.22], [1.84, 1.97, 0.67], [4.88, 7.88, 2.93], [5.82, 5.85, 6.18], [9.51, 3.54, 7.18], [2.75, 7.64, 1.6], [6.21, 6.04, 1.8], [8.83, 2.25, 3.61], [4.54, 6.3, 0.16], [3.69, 0.76, 10.21], [0.34, 3.39, 4.91], [4.57, 7.91, 7.53], [10.33, 10.31, 7.7], [4.2, 9.93, 4.48], [7.21, 7.33, 3.96], [1.24, 8.42, 3.76]], "Ti": [[8.41, 0.61, 3.09], [3.32, 0.82, 3.76], [1.66, 4.22, 4.12], [5.78, 2.68, 1.94], [6.42, 7.3, 7.15], [7.47, 1.06, 6.23], [4.14, 5.66, 5.57], [6.82, 9.96, 0.76], [4.0, 7.01, 9.12], [10.64, 1.99, 0.64], [6.53, 6.53, 0.02], [2.66, 2.52, 6.64], [1.26, 7.05, 2.47], [0.64, 10.01, 2.77], [9.73, 4.94, 0.63], [4.23, 6.3, 2.09], [3.81, 9.0, 6.14], [9.11, 3.24, 5.16], [10.42, 1.88, 7.72]]}}, "density": {"method": "The volume that VASP's r²SCAN+rVV10 gave after the learned potential's quench.", "known_error": "It was 4% from the measured density (root mean square) in 45 oxide glasses and dense films.", "g_per_cm3": 4.29}, "thermal_conductivity": {"method": "Calculated by the harmonic theory of Allen and Feldman, in r²SCAN+rVV10 without spin, by our plane-wave PAW DFT code. That relaxed the cell's atoms again at its volume, to 0.003 eV/Å, and found its force constants by perturbation theory, at 500 eV and Γ. They were interpolated to 4×4×4 wavevectors, with the long-ranged forces of the Born charges. A mode's diffusivity sums its couplings to the others by the heat flux, and we gave that sum's delta function a Gaussian's standard deviation of 1.2 meV, which is four spacings of the lower half of the modes. The modes have Bose–Einstein statistics, and the structure is frozen at every temperature. Anharmonicity, the long free paths of sound waves, any electrons' heat and a film's interfaces are left out.", "known_error": "It usually reads low, and it failed its check on films. For about 55 bulk oxide glasses at room temperature, it gave a median 0.8 of the measured value, and 0.65 to 1.1 for eight in ten. About a quarter of those were measured as diffusivities, which we multiplied by our own heat capacities. For 19 oxide and nitride films the median was 0.8 too, but that range was 0.5 to 1.6, and it predicted the changes between one laboratory's films no better than assuming none. In–Zn and In–Ga–Zn oxides read 0.45 to 0.75, and no oxide of Hf or Zr could be checked. Other temperatures are nearly unchecked, and the cold values can be much lower still, as Si₃N₄'s was at 100 K.", "cautions": ["Some of these results are doubtful; see the notes after them."], "at_300_k_w_per_m_k": 1.05, "along_x_y_and_z_at_300_k_w_per_m_k": [0.933, 1.05, 1.17], "by_temperature_w_per_m_k": {"100 K": 0.478, "150 K": 0.693, "200 K": 0.851, "250 K": 0.966, "300 K": 1.05, "400 K": 1.15, "500 K": 1.22, "600 K": 1.25}, "notes_on_the_results": {"cautions": ["In this cell, some interpolated modes away from Γ are imaginary, and are left out."]}}, "dielectric_response": {"method": "Perturbation theory in r²SCAN+rVV10 by our DFT code, on a shifted 2×2×2 mesh, with the ions' part from the harmonic modes at Γ. One soft mode can dominate that part in a cell.", "known_error": "These weren't themselves checked against measurements. In 356 oxide cells both constants were a median 2% above those of a method in VASP, whose static constant erred by about 25% against measured oxides. That one was 1.6 to 1.8 times too high for five of nine films with much La or Zr, and only 0.4 to 0.6 of the four highest measured constants, those of Nb₂O₅, SrTa₂O₆, LaLuO₃ and a bismuth borate.", "electronic_dielectric_constant": 5.4, "static_dielectric_constant": 33.3, "mean_born_charges_e": {"Nb": 6.59, "O": -2.67, "Ti": 5.4}}, "run_times": ["r²SCAN+rVV10 relaxation, perturbation theory with a field and Allen–Feldman sums in our DFT code (99 atoms): 479 s on 16 vCPUs (AMD EPYC)."]}